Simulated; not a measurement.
{"formula": "LaCe(AsO4)2", "space_group": "I-4m2", "property": "magnetic ground state among collinear orders", "method": {"name": "r²SCAN+U (U = 1 eV on Ce)", "program": "dft", "known_error": "On oxides and halides of Ce and uranium we have tested it on only two measured magnets, which are too few to give its error."}, "notes": ["The moments are spins alone, and a site's is that within a sphere whose radius is about 0.4 of its atom's shortest bond.", "The electrons with a U may settle in several states, and this is the lowest that a search found in this cell. The moment on Ce is the spin alone, without the orbital moment, which opposes the spin and is usually larger.", "In our tests on UO₂, CeO₂ and CeF₃, the gap in r²SCAN+U was about 1 to 3 eV too narrow (against the measured gaps in Chen and Kaltsoyannis, J. Phys. Chem. C 126, 11426, 2022; Lukens et al., Chemical Science, 2023; and Itoh et al., Journal of Luminescence, 2009)."], "caution": "Some of these results are doubtful; see the notes after them.", "values": {"magnetic_order": "ferromagnetic", "kind_of_order_is_decided_in_this_method": false, "net_moment_μB_per_formula_unit": 1.0, "magnetisation_T": 0.065, "site_moments_μB": {"Ce": 0.95}, "list_of_orders": [{"order": "spins opposed in all of the Ce–Ce pairs at 6.16 Å, none at 6.55 Å and none at 7.37 Å", "energy_meV_per_magnetic_atom": -0.1}, {"order": "spins opposed in half of the Ce–Ce pairs at 6.16 Å, all at 6.55 Å and all at 7.37 Å", "energy_meV_per_magnetic_atom": 0.0}, {"order": "spins opposed in half of the Ce–Ce pairs at 6.16 Å, none at 6.55 Å and all at 7.37 Å", "energy_meV_per_magnetic_atom": 0.0}, {"order": "spins opposed in half of the Ce–Ce pairs at 6.16 Å, all at 6.55 Å and half at 7.37 Å", "energy_meV_per_magnetic_atom": 0.0}, {"order": "parallel spins", "energy_meV_per_magnetic_atom": 0}]}, "structure": {"cell": {"a": 7.373, "c": 6.551}, "sites": [["La", "2a", 0, 0, 0], ["Ce", "2c", 0, 0.5, 0.25], ["As", "2b", 0, 0, 0.5], ["As", "2d", 0, 0.5, 0.75], ["O", "8i", 0.1778, 0, 0.6634], ["O", "8i", 0.3234, 0, 0.0854]], "relaxed_in": "r²SCAN+U (U = 1 eV on Ce)", "starting_structure": "a calculated one from the Alexandria database"}, "ground_state": {"method": "r²SCAN+U", "program": "dft", "energy_above_hull_meV_per_atom": 12}, "notes_on_the_results": {"notes": ["By their coarse meshes of k-points, the list's energies can be several meV off.", "The lowest orders that were compared lie within 1 meV per magnetic atom of each other, so in this method the crystal would order only below about 10 K, if at all, unless other pairs of spins couple more strongly.", "The magnetic order is undecided, since the lowest states are too close to rank with confidence. One of them has opposed spins and no net moment, and the values are for another.", "This is the lowest state found from six collinear starts. The list's distances and energies, per Ce, are from rougher runs with fewer k-points, on the structure relaxed from parallel spins. With the full k-points, and relaxed only where that promised a gain, the best other state lies within 0.1 meV per Ce of it. The list leaves out the state without moments, which lies at +981."]}}